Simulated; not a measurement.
{"formula": "ScPtIn4", "space_group": "Cmcm", "property": "electric field gradients and quadrupole couplings", "method": {"name": "r²SCAN", "program": "dft", "known_error": "These runs use's own PAW data, which differ from the ground state's."}, "notes": ["The gradients are for atoms at rest. Vzz is the tensor's principal value of largest size. A coupling is the size of eQVzz/h, for the isotope's tabulated quadrupole moment Q (Stone, IAEA, INDC(NDS)-0833, 2021). A site's number counts its element's sites in the structure's order.", "Spin–orbit coupling is left out, which can move the gradients at and beside Pt and In. In our tests it moved some heavy elements' by next to nothing, and Bi's in Bi₂Se₃ by over half.", "We haven't compared a gradient at Pt with measurement, so the known error doesn't cover it."], "caution": "Some of these results are doubtful; see the notes after them.", "values": {"sites": {"Sc": {"Vzz_1e21_V_per_m2": 4.61, "asymmetry": 0.41, "isotope": "45Sc", "quadrupole_coupling_size_MHz": 24.5, "highest_NQR_line_MHz": 5.16}, "Pt": {"Vzz_1e21_V_per_m2": 7.05, "asymmetry": 0.06, "Vzz_axis": "along c"}, "In1": {"Vzz_1e21_V_per_m2": -11.3, "asymmetry": 0.52, "isotope": "115In", "quadrupole_coupling_size_MHz": 211, "highest_NQR_line_MHz": 34.3}, "In2": {"Vzz_1e21_V_per_m2": -15.8, "asymmetry": 0.43, "isotope": "115In", "quadrupole_coupling_size_MHz": 294, "highest_NQR_line_MHz": 48.3}, "In3": {"Vzz_1e21_V_per_m2": -5.93, "asymmetry": 0.84, "isotope": "115In", "quadrupole_coupling_size_MHz": 111, "highest_NQR_line_MHz": 17.4}}}, "structure": {"cell": {"a": 4.262, "b": 15.849, "c": 7.924}, "sites": [["Sc", "4c", 0, 0.365, 0.25], ["Pt", "4c", 0, 0.7361, 0.25], ["In", "4a", 0, 0, 0], ["In", "4c", 0, 0.5594, 0.25], ["In", "8f", 0, 0.1805, 0.0501]], "relaxed_in": "r²SCAN", "starting_structure": "a calculated one from the Alexandria database"}, "ground_state": {"method": "r²SCAN", "program": "dft", "energy_above_hull_meV_per_atom": 78, "magnetic_order": "none"}, "notes_on_the_results": {"notes": ["By Löwdin's projections in the DFT code, Pt's d orbitals hold 9.06 electrons, and dxy + dx²−y² − (dxz + dyz)/2 − dz² is 0.00, with z along the axis of Vzz. These counts move charge from anions to cations, so they compare only between sites with like neighbours, and to about 0.03 electron. A positive imbalance makes Vzz more positive, but uneven p orbitals, which aren't counted, often outweigh it.", "The gradient at Pt is what is left of large parts that cancel.", "At Sc, In1, In2 and In3, a coarser mesh of k-points may change the gradient by up to a quarter, or by 0.04 × 10²¹ V/m² where it is small.", "Where the asymmetry is near 1, Vzz's sign and axis say little."]}, "run_times": {"this_property": ["r²SCAN single point with electric field gradients (12 atoms, 750 k-points): 1.8 min on 4 vCPUs (Intel Xeon).", "r²SCAN single point with electric field gradients on a coarser k-mesh as a check (12 atoms, 400 k-points): 42 s on 4 vCPUs (Intel Xeon).", "r²SCAN single point (12 atoms, 400 k-points): 17 s on 16 vCPUs (Intel Xeon).", "Together these used 14 vCPU-minutes."]}}